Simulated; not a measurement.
{"fragment": "IrF6", "formula": "IrF6", "face": "Ir(211)", "about": "Part of a network of reactions for the thermal atomic layer deposition of Ir on itself. The slab was cut from the crystal at rev-vdW-DF2's lattice (a = 3.859 Å), and is 8.5 Å thick, with its lowest 50% of atoms held. It has (111) terraces three atoms wide, between (100) steps. In rev-vdW-DF2's tests of this slab with Cl, CO and an adatom, a finer k-mesh than the energies' moved an energy of adsorption by up to 0.008 eV (0.4%), a wider cell (where the site was the same) by 0.009 eV (0.5%), and more held layers by 0.02 eV (1.2%), where the percentages are of those energies' mean size.", "method": "Plane-wave PAW DFT. rev-vdW-DF2 made the structures and vibrations, from starts that learned potentials proposed, and r²SCAN+rVV10, optB88-vdW and RPBE are single points on those structures. optB88-vdW is close kin to rev-vdW-DF2, so their agreement shows little, and RPBE has no dispersion, so it binds large fragments too weakly. A star marks what is adsorbed. Each fragment is alone in its cell on a clean face, where a film that grows is crowded and rough. Energies are electronic, with no zero-point energy unless they say so. The slab is Ir72, with its lowest 36 atoms held, in a cell of 1.09 nm² by 25 Å, with a dipole correction. Its k-mesh is 2×2 shifted for structures and 3×3 shifted for energies, which are extrapolated from a Gaussian smearing of 0.2 eV. Each energy had a search for lower electronic states. rev-vdW-DF2's also tested for a magnet, and the other methods have spin only where it found one. Free molecules and solids were relaxed in rev-vdW-DF2 too, in cells and meshes of their own, and each method has one cutoff for them and the slab. Atoms count as bonded within 1.22 times the sum of their covalent radii plus 0.1 Å, and hollows of different stacking aren't told apart. Wavenumbers are with the slab held still, so by the reduced mass the stretch of a bond to one of its atoms is too low, by up to about half where that atom is much the lighter.", "search": "The learned potential PET-MAD relaxed 112 starts, which were made by bringing the free molecule down onto the face, and as that could put its centre on the slab, 72 more that were docked. It then tried 96 changes to the lowest. Another learned potential relaxed 144 more starts. DFT relaxed 5 of the proposed structures.", "known_errors": ["Against 9 binding energies of H, O and small molecules on Ru, Rh and Ir, derived from measurements, the mean absolute error was 0.33 eV (29% of the mean size) in rev-vdW-DF2, 0.49 (43%) in r²SCAN+rVV10, 0.33 (29%) in optB88-vdW and 0.29 (25%) in RPBE. In rev-vdW-DF2, all of them were too strong. RPBE's error is mostly that of NH₃ and two alkanes, which it binds too weakly or not at all. In rev-vdW-DF2, 7 differences between them of over 0.2 eV (0.61 on average) were 25% off, and 100% had the right sign. So rev-vdW-DF2 missed our pass mark (0.2 eV and 25%, with differences under 50% off and 85% right in sign). Trends between faces are barely tested. No measured case had a halogen, a precursor or a large ligand, or was on Mo or a compound.", "In all 26 whole reactions that were checked against tabulated enthalpies (of metal halides, carbonyls and RuO₄), all four methods put the way from the gaseous precursor to the film too far uphill, by a mean 1.6 to 1.9 eV a molecule (47% to 57% of the mean size). Their spread doesn't show this error, and how it's shared among the steps is unknown.", "A random 75 early fragments were searched again, about three times as hard and from another seed. In rev-vdW-DF2 that found a state over 0.1 eV lower (3% of a mean formation energy) in 6 of them, by at most 0.8 eV. The larger ones among them had had about 50 to 65 starts on PET-MAD, where later ones have 112."], "first_starts_that_became_something_else_on_PET-MAD": {"IrF5* + F*": 7}, "adsorption_energy_eV": {"reaction": "IrF6(g) → IrF6*", "unpaired_electrons_in_the_gas": 3, "rev-vdW-DF2": -2.92, "r²SCAN+rVV10": -3.47, "optB88-vdW": -3.07, "RPBE": -1.76, "range": "1.71 eV, 61% of their mean size (0.55 eV without RPBE)", "signs": "agree"}, "formation_energy_eV": {"reaction": "Ir(solid) + 6 HF(g) → IrF6* + 3 H2(g)", "rev-vdW-DF2": 3.07, "r²SCAN+rVV10": 2.43, "optB88-vdW": 2.52, "RPBE": 4.2, "range": "1.77 eV, 58% of their mean size (0.64 eV without RPBE)", "signs": "agree"}, "desorption": {"about": "Whole, by detailed balance with an ideal gas, assuming that every collision sticks with no barrier, on 15 sites a nm². It may react sooner. The adsorbate's atoms vibrate harmonically on a rigid slab, with imaginary modes and those under 50 cm⁻¹ raised to that, which understates the entropy of what is loosely bound.", "°C": [200, 300, 400], "rev-vdW-DF2_zero_point_change_on_adsorbing_eV": -0.01, "free_energy_of_adsorption_at_10_Pa_eV": {"rev-vdW-DF2": [-1.67, -1.42, -1.18], "r²SCAN+rVV10": [-2.22, -1.97, -1.72], "optB88-vdW": [-1.82, -1.57, -1.33], "RPBE": [-0.51, -0.26, -0.01]}, "log10_rate_constant_per_s": {"rev-vdW-DF2": [-14.2, -8.9, -5.2], "r²SCAN+rVV10": [-20.0, -13.7, -9.3], "optB88-vdW": [-15.7, -10.2, -6.3], "RPBE": [-1.8, 1.3, 3.5], "range": [18.2, 15.0, 12.8], "range_without_RPBE": [5.8, 4.8, 4.1]}}, "in_rev-vdW-DF2": {"bonded": "Ir to 1 Ir; F to 1 Ir (×3)", "bonds_to_the_slab_Å": {"Ir1–Ir(s)": [2.7], "F5–Ir(s)": [2.09], "F6–Ir(s)": [2.06], "F7–Ir(s)": [2.04]}, "own_bonds_Å": {"Ir1–F2": 1.91, "Ir1–F3": 1.87, "Ir1–F4": 1.88, "Ir1–F5": 2.12, "Ir1–F6": 2.09, "Ir1–F7": 2.11}, "bader_charge_e": -1.29, "bader_charges_e": {"Ir1": 1.89, "F2": -0.53, "F3": -0.48, "F4": -0.48, "F5": -0.58, "F6": -0.57, "F7": -0.54}, "work_function_eV": {"clean": 5.53, "with_it": 7.15}, "d_band_centre_of_the_bonded_atoms_when_clean_eV": -2.03, "largest_move_of_a_slab_atom_Å": 0.11, "wavenumbers_cm-1": "27 37 39 87 99 125 181 182 209 225 235 247 333 341 373 410 425 456 605 621 642", "poses_and_their_eV_above_it_on_the_structures_mesh": [["F to 1 Ir (×3)", 0.0], ["Ir to 1 Ir; F to 1 Ir (×3)", 0.0], ["Ir to 2 Ir; F to 1 Ir (×3)", 0.02], ["Ir to 1 Ir; F to 1 Ir (×4)", 0.11]], "structure_Å": "Ir1 0.00 0.00 2.55; F2 -1.82 0.35 3.01; F3 0.17 -1.60 3.51; F4 0.74 0.98 3.97; F5 -0.84 -1.52 1.34; F6 2.00 -0.39 2.08; F7 -0.09 2.00 1.89; Ir(s) -0.07 1.08 0.08; Ir(s) -0.41 -1.46 -0.71; Ir(s) 2.11 -0.67 0.05"}, "doubts": ["Some of these results are doubtful; see the notes after them."], "notes_on_the_results": {"doubts": ["In DFT 1 of its 5 starts didn't stay whole, and the lowest of those became IrF5* + F*, so this minimum may be a high and short-lived one, whose energy is no guide to how strongly the face binds it."]}, "run_times": ["a search for a fragment's poses with the learned potential PET-MAD (79 atoms): 738 s on 16 vCPUs (AMD EPYC).", "relaxations with a learned potential, and not DFT (79 atoms): 21 s on one shared H100.", "rev-vdW-DF2 relaxation of a slab, 6 runs (72 to 79 atoms): 37 to 360 s each on 16 vCPUs (AMD EPYC, Intel Xeon).", "rev-vdW-DF2 single point on a slab, with a search for lower electronic states, 4 runs (72 to 79 atoms): 23 to 1,897 s each on 16 vCPUs (AMD EPYC, Intel Xeon).", "r²SCAN+rVV10 single point on a slab, with a search for lower electronic states, 2 runs (72 to 79 atoms): 120 to 335 s each on 16 vCPUs (AMD EPYC, Intel Xeon).", "optB88-vdW single point on a slab, with a search for lower electronic states, 2 runs (72 to 79 atoms): 48 to 80 s each on 16 vCPUs (AMD EPYC, Intel Xeon).", "RPBE single point on a slab, with a search for lower electronic states, 2 runs (72 to 79 atoms): 37 to 254 s each on 16 vCPUs (AMD EPYC, Intel Xeon).", "rev-vdW-DF2 force constants of an adsorbate by finite differences in the DFT code, 2 runs (79 atoms): 384 to 394 s each on 16 vCPUs (AMD EPYC)."]}